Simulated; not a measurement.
{"formula": "BaFe2As2", "space_group": "I4/mmm", "property": "magnetic ground state among collinear orders", "method": {"name": "r²SCAN", "program": "dft", "known_error": "On metals of V to Ni other than oxides and halides in our tests, it told rightly whether a magnet has a net moment or is an antiferromagnet in 82 of 96, made strong magnets' net moments 14% too large on average, and gave moments to 13 of 22 that have no magnetic order."}, "notes": ["The moments are spins alone, and a site's is that within a sphere whose radius is about 0.4 of its atom's shortest bond.", "In square sheets of Fe in tetrahedra, r²SCAN gives moments that are too large, and often a gap. Real crystals with such sheets are mostly metals, with smaller moments or, as in FeSe and LiFeAs, no magnetic order.", "r²SCAN can give a metal moments that are too large, or that the real one lacks, and can choose the wrong order."], "caution": "Some of these results are doubtful; see the notes after them.", "structure": {"cell": {"a": 4.038, "c": 13.198}, "sites": [["Ba", "2a", 0, 0, 0], ["Fe", "4d", 0, 0.5, 0.25], ["As", "4e", 0, 0, 0.3546]], "relaxed_in": "r²SCAN", "starting_structure": "a measured one from the Crystallography Open Database"}, "values": {"magnetic_order": "antiferromagnetic", "kind_of_order_is_decided_in_this_method": true, "net_moment_μB_per_formula_unit": 0.0, "site_moments_μB": {"Fe": [2.91, -2.91]}, "list_of_orders": [{"order": "the ground state's order (spins opposed in half of the Fe–Fe pairs at 2.79 Å, all at 3.94 Å and all at 6.84 Å)", "energy_meV_per_magnetic_atom": -228}, {"order": "spins opposed in half of the Fe–Fe pairs at 2.79 Å, all at 3.94 Å and half at 6.84 Å", "energy_meV_per_magnetic_atom": -226}, {"order": "spins opposed in half of the Fe–Fe pairs at 2.79 Å, all at 3.94 Å and none at 6.84 Å", "energy_meV_per_magnetic_atom": -224}, {"order": "spins opposed in half of the Fe–Fe pairs at 2.79 Å, half at 3.94 Å and half at 6.84 Å", "energy_meV_per_magnetic_atom": -141}, {"order": "spins opposed in all of the Fe–Fe pairs at 2.79 Å, none at 3.94 Å and none at 6.84 Å", "energy_meV_per_magnetic_atom": -8.5}, {"order": "parallel spins", "energy_meV_per_magnetic_atom": 0}]}, "measured": ["The measured magnetic order is antiferromagnetic, in stripes within each layer, alternating along c, at 5 K, by neutron diffraction, on a powder (Huang et al., arXiv:0806.2776, 2008).", "The measured ordered moment of its Fe atoms is 0.87 μB, in the orthorhombic phase that forms on cooling, at 5 K, by neutron diffraction, on a powder (Huang et al., arXiv:0806.2776, 2008).", "A real order can be non-collinear, or repeat over a longer distance than any of the few arrangements that are calculated.", "An ordered moment that is measured by neutrons includes the orbital part, and in an antiferromagnet is lowered by zero-point fluctuations of the spins, while a calculated one is the spin within a sphere."], "ground_state": {"method": "r²SCAN", "program": "dft", "energy_above_hull_meV_per_atom": 0}, "notes_on_the_results": {"notes": ["By their coarse meshes of k-points, the list's energies can be several meV off.", "Its volume ends 5% larger than in the measured structure from which it began, which is beyond the usual error.", "Spins are opposed in half of the Fe–Fe pairs at 2.86 Å and in all at 4.04 Å.", "This is the lowest state found from ten collinear starts. The list's distances and energies, per Fe, are from rougher runs with fewer k-points, on the structure relaxed from parallel spins. With the two compared states relaxed and with the full k-points, this state lies 279 meV per Fe below parallel spins. The list leaves out further states, from −85 up.", "In its magnetic order, a distortion strains the crystal by up to 2.2%, which is averaged out in the structure that is given."]}}